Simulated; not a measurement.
{"formula": "Sc3S2", "space_group": "R-3m", "property": "phonon-limited electrical resistivity", "method": {"name": "An attempt at harmonic phonons and their coupling to the electrons by linear response in r²SCAN, without spin–orbit coupling, and then at the Boltzmann equation, whose result our own script scales to the converged plasma energy", "program": "dft", "known_error": "In our tests it gave 0.35 to 1.6 times the measured resistivities of 37 compounds, and typically 0.85 times."}, "notes": ["Spin fluctuations are left out, and if they are strong here they would add to the resistivity."], "caution": "Some of these results are doubtful; see the notes after them.", "values": {"resistivity_300K_microohm_cm": null}, "structure": {"cell": {"a": 3.587, "c": 26.326}, "sites": [["Sc", "3a", 0, 0, 0], ["Sc", "6c", 0, 0, 0.2157], ["S", "6c", 0, 0, 0.392]], "relaxed_in": "r²SCAN", "starting_structure": "a calculated one from the Alexandria database"}, "ground_state": {"method": "r²SCAN", "program": "dft", "energy_above_hull_meV_per_atom": 8, "magnetic_order": "ferromagnetic"}, "notes_on_the_results": {"notes": ["No value is given. The ground state has moments, which a run in PBEsol didn't keep, and this calculation is of the crystal without them.", "The run's numbers follow all the same. They may be far off.", "The DFT code relaxed the crystal again in r²SCAN, where its volume is 0.2% larger. Linear response gave its harmonic phonons and their coupling to the electrons, on a mesh that stands for a supercell 12 Å wide. The electrons' smearing of 0.4 eV, with which the phonons were calculated, can hide a weak charge-density wave. For the sums over the Fermi surface, the phonons and their coupling were interpolated onto a much denser mesh.", "By the Boltzmann equation, phonons give a perfect crystal 85.7 μΩ cm at 300 K, as the inverse of its mean conductivity. It is 103 in the plane of a and b, and 64.3 along c.", "Carriers, in r²SCAN: a plasma energy of 2.31 eV, 0.78 states per eV per atom at the Fermi level, and a root mean square speed of 0.23 × 10⁶ m/s. The plasma energy is a root mean square over directions. It is 2.14 in the plane of a and b, and 2.62 along c.", "Scattering: λ = 0.39, and λ_tr = 0.42 with each collision counted by how much it turns the current. Half of λ_tr comes from phonons under 19.4 meV. The lifetime, by Drude's formula, is 10.7 fs.", "In μΩ cm, the resistivity is 1207 λ_tr over the square of the plasma energy in eV, times 0.94 for how fully 300 K excites the phonons, and times 0.96 for the rest: the current favours the states that scatter least, and the bands change within kT of the Fermi level. With only the temperature and the phonons' excitation changed, as in Ziman's formula, it rises by 0.375% per K at 300 K, and falls to 11.1 μΩ cm at 77 K, where that formula errs high. Half of the resistivity at 77 K comes from phonons under 17.5 meV.", "The mean free path, weighted by the current, is 2.89 nm. That is so short that a real crystal's resistivity would begin to saturate, below this value. A square wire 8 nm wide along c, the best of three directions at right angles, would have 80.6 μΩ cm, if its walls scatter every electron diffusely. Wires in other directions may differ: in our two tests on cubic metals, they gave up to 7% more in NiAl, and about twice as much in ReO₃.", "By Drude's formula, the resistivity is scaled from the plasma energy on the Fermi surface's mesh to the converged one. The mean free path isn't scaled, and its change with the mesh isn't given. With an eighth of the points on the mesh for the Fermi surface, the resistivity comes out 2% lower, and the wire's differs by 1%. The full mesh's density of states is within 3% of the converged one. The phonons' own mesh wasn't refined. At q = (0, 0, 1.5) and q = (0.5, 0, 0.5) in the reciprocal axes of the cell that is given, where a distortion would double the primitive cell, the phonons are merely interpolated, so an instability there could be missed.", "The remaining notes are on the crystal's structure and ground state.", "DFT often gives a metal weak moments that the real one lacks, so this one's may not be real."]}, "run_times": {"this_property": ["r²SCAN single point, 2 runs (5 atoms): 5 s (100 k-points) and 5 s (1,024 k-points) on 4 vCPUs.", "r²SCAN relaxation (5 atoms, 432 k-points, 5 steps): 12 s on 4 vCPUs (Intel Xeon 6975P-C).", "r²SCAN DFPT electron–phonon coupling with its ground state, Boltzmann resistivity and Eliashberg equations (5 atoms, 432 k-points, 16-point q-mesh, 8,192-point fine k- and q-mesh): 22 min on 16 vCPUs (Intel Xeon).", "Together these used 6.0 vCPU-hours."]}}